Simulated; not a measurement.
{"formula": "LuNiPb", "space_group": "P-62m", "property": "electric field gradients and quadrupole couplings", "method": {"name": "r²SCAN", "program": "our DFT code", "known_error": "In our tests on 74 crystals, 83 quadrupole couplings of various elements lay typically 10% from the measured ones, and within 25% four times in five, though small ones can be far off."}, "notes": ["The gradients are for atoms at rest. Vzz is the tensor's principal value of largest size. A coupling is the size of eQVzz/h, for the isotope's tabulated quadrupole moment Q (Stone, IAEA, INDC(NDS)-0833, 2021). A site's number counts its element's sites in the structure's order.", "Spin–orbit coupling is left out, which can move the gradients at and beside Lu and Pb. In our tests it moved some heavy elements' by next to nothing, and Bi's in Bi₂Se₃ by over half.", "We haven't compared a gradient at Pb with measurement, so the known error doesn't cover it."], "caution": "Some of these results are doubtful; see the notes after them.", "structure": {"cell": {"a": 7.447, "c": 3.705}, "sites": [["Lu", "3f", 0.3984, 0, 0], ["Ni", "1a", 0, 0, 0], ["Ni", "2d", "1/3", "2/3", 0.5], ["Pb", "3g", 0.7312, 0, 0.5]], "relaxed_in": "r²SCAN", "starting_structure": "a calculated one from the Materials Project"}, "values": {"sites": {"Lu": {"Vzz_1e21_V_per_m2": -7.84, "asymmetry": 0.49, "Vzz_axis": "at right angles to c", "isotope": "175Lu", "quadrupole_coupling_size_MHz": 661, "highest_NQR_line_MHz": 138}, "Ni1": {"Vzz_1e21_V_per_m2": 4.24, "asymmetry": 0.0, "isotope": "61Ni", "quadrupole_coupling_size_MHz": 16.6, "highest_NQR_line_MHz": 8.31}, "Ni2": {"Vzz_1e21_V_per_m2": 2.53, "asymmetry": 0.0, "isotope": "61Ni", "quadrupole_coupling_size_MHz": 9.93, "highest_NQR_line_MHz": 4.96}, "Pb": {"Vzz_1e21_V_per_m2": -20.0, "asymmetry": 0.55}}}, "ground_state": {"method": "r²SCAN", "program": "our DFT code", "energy_above_hull_meV_per_atom": 5, "magnetic_order": "none"}, "notes_on_the_results": {"notes": ["At Lu, a coarser mesh of k-points changes the gradient by 5%.", "The gradient at Ni1 and Ni2 is less sure than the known error says. In our repeats of gradients over 0.3 × 10²¹ V/m² that passed our other checks, our DFT code's and VASP's sizes differed by over a quarter at 17 of 48 sites of Ni and 12 of 44 of Ir, against 4% of all others.", "At Ni1, Ni2 and Pb, a coarser mesh of k-points may change the gradient by up to a quarter, or by 0.04 × 10²¹ V/m² where it is small.", "The remaining notes are on the crystal's structure and ground state.", "The crystal lies 5 meV per atom above another structure of this formula, one from our own calculations in space group F-43m."]}, "run_times": {"this_property": ["Our DFT code, r²SCAN single point with electric field gradients (9 atoms, 2,662 k-points): 38 s on 16 vCPUs (AMD EPYC).", "Our DFT code, r²SCAN single point with electric field gradients (9 atoms, 1,377 k-points): 1.7 min on 4 vCPUs (AMD EPYC).", "Together these used 17 vCPU-minutes."]}}